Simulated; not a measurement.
{"formula": "Co2PdPt8", "space_group": "C2/m", "property": "magnetic moments under pressure", "method": {"name": "r²SCAN, from cells of slightly less and more volume with the shape and atoms relaxed, at 0 K", "program": "dft", "known_error": "In our tests of r²SCAN on three strongly magnetic metals, the net moment's fall with pressure was within 12% of the measured one in two of them, but three times too small in YFe₂, and in 29 crystals whose d ln m/d ln V was 1 or more, another meta-GGA found no magnetic order in half, and typically differed by a factor of two in the rest."}, "notes": ["The values leave out spin–orbit coupling.", "The remaining notes are on the crystal's structure and ground state.", "r²SCAN puts the magnetic metals Cr, Fe and Co too low in energy beside many of their compounds, so one that has been made can seem unstable, most of all where that element is among its competing phases.", "r²SCAN can give a metal moments that are too large, or that the real one lacks, and can choose the wrong order."], "caution": "Some of these results are doubtful; see the notes after them.", "values": {"log_moment_slope_with_log_volume": null, "hydrostatic_bulk_modulus_GPa": 218}, "structure": {"cell": {"a": 14.081, "b": 3.856, "c": 6.15, "beta": 105.06}, "sites": [["Co", "4i", 0.2716, 0, 0.3651], ["Pd", "2a", 0, 0, 0], ["Pt", "4i", 0.098, 0, 0.4583], ["Pt", "4i", 0.1828, 0, 0.9146], ["Pt", "4i", 0.357, 0, 0.8012], ["Pt", "4i", 0.4508, 0, 0.2755]], "relaxed_in": "r²SCAN", "starting_structure": "a calculated one from the Alexandria database"}, "ground_state": {"method": "r²SCAN", "program": "dft", "energy_above_hull_meV_per_atom": 23, "magnetic_order": "ferromagnetic"}, "notes_on_the_results": {"notes": ["With 2% less and more volume (steps of 0.02 in ln V), and the shape and atoms relaxed, in the same magnetic order, the pressure changes by +4.29 and −4.45 GPa, which is a bulk modulus of 218 GPa. Each 1% of volume changes a by 0.37%, b by 0.32% and c by 0.30%, and the angles too.", "The integral of the spin density's size, which is 0.66 μB per atom, changes by +5.05% when squeezed and by +0.13% when stretched. Those make no single slope, as where the spin state changes. The squeezed side alone gives a d ln m/d ln V of −2.52 and the stretched side 0.06, and neither counts as a result.", "Its elastic constants didn't settle whether the structure is mechanically stable, and these results are for it with its symmetry kept."]}, "run_times": {"this_property": ["r²SCAN relaxation in a fixed cell, 9 runs (11 atoms, 600 k-points, spin-polarised): from 56 s (2 steps) to 7.8 min (9 steps) on 16 vCPUs, summing to 24 min."]}}